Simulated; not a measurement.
{"formula": "Ag3CuO2", "space_group": "R-3m", "property": "refractive index and optical absorption", "method": {"name": "r²SCAN by independent particles, moved to HSE06's gap, without excitons, local fields, phonons or spin–orbit coupling", "program": "dft", "known_error": "In our tests on 54 crystals with direct gaps over 1.2 eV, it missed the refractive index measured below the gap by 3% on average, while Abbe numbers were about a quarter too high, and absorption near the edge was often only half the measured."}, "notes": ["The onsets share the error of HSE06's gap. In our tests on 80 compounds of Cu or Ag, HSE06 missed the measured gap by 0.35 eV on average, and was usually too narrow.", "The remaining notes are on the crystal's structure and ground state.", "r²SCAN binds monovalent Cu in oxides too weakly against divalent Cu and the metal, by about 0.1 eV for each Cu atom in our test against measurement. So it makes Cu₂O unstable against CuO and Cu, though the real one is stable.", "r²SCAN puts Cu's and Ag's filled d levels too high, so such a compound's gap is typically 0.8 to 1.5 eV too narrow, and can close."], "caution": "Some of these results are doubtful; see the notes after them.", "values": {"refractive_index_at_long_wavelengths": 2.48, "electronic_permittivity": 6.13, "refractive_index_at_589_nm": 2.68, "refractive_index_at_589_nm_by_polarisation": {"across c": 2.7, "along c": 2.63}, "birefringence_at_long_wavelengths": 0.009, "birefringence_at_589_nm": 0.072, "abbe_number": null, "onset_of_direct_absorption_at_1_per_μm_eV": 1.92, "onset_above_band_gap_eV": 0.64, "onset_of_direct_absorption_at_10_per_μm_eV": 3.39, "direct_absorption_at_589_nm_per_μm": 2.7, "efficiency_of_an_ideal_solar_cell_0.5_μm_thick_by_direct_absorption_percent": 21.5}, "structure": {"cell": {"a": 6.984, "c": 7.057}, "sites": [["Ag", "9d", 0.5, 0, 0.5], ["Cu", "3b", 0, 0, 0.5], ["O", "6c", 0, 0, 0.2455]], "relaxed_in": "r²SCAN", "starting_structure": "a calculated one from the Open Quantum Materials Database"}, "ground_state": {"method": "r²SCAN", "program": "dft", "energy_above_hull_meV_per_atom": 84, "magnetic_order": "none"}, "notes_on_the_results": {"notes": ["Every transition is moved up by 0.94 eV, which makes the least direct gap 1.27 eV, as in HSE06. That is also its band gap.", "The transition across r²SCAN's least direct gap, at Γ, is forbidden or nearly so: its Kane energy 2|p|²/m is under 0.01 eV. The first transition at that point whose mean Kane energy is 1 eV or more lies 1.88 eV higher.", "Direct absorption that is under 1 per μm, but can still matter in a thick piece, begins at the least direct gap of 1.27 eV.", "The polarisations' onsets lie close together: their spread, from where one reaches 1 per μm to where all do, is 0.08 eV.", "Up to 8 eV, the mean ε₂, smoothed by 0.1 eV, has peaks of 0.68 at 2.2 eV and 13 at 4.4 eV.", "Light of 589 nm lies above the direct gap, so the index there is the real part of a complex one, which we haven't tested and which can change fast with the wavelength. The mean index rises by 0.0468 from 656 to 486 nm, for an Abbe number of 35.9, which doesn't count, since the crystal absorbs at or near those wavelengths.", "Sunlight (AM1.5G) offers 36.5 mA/cm² above the band gap of 1.27 eV, of which a film 500 nm thick on a mirror, with no reflection at its front, absorbs 24.1. With only the radiative loss of a perfect absorber with that gap, a film's efficiency would be 21.5%. That is as uncertain as the absorption near the edge.", "The shift exceeds the gap that it corrects, so the strength of the absorption near the edge is uncertain."]}, "run_times": {"this_property": ["HSE06 single point (6 atoms, 175 k-points): 8 s on 16 vCPUs (AMD EPYC).", "r²SCAN single point with independent-particle optics (6 atoms, 320 k-points, 80-point k-mesh for the optics, 65 bands, k·p interpolation between the k-points): 24 s on 4 vCPUs (AMD EPYC).", "r²SCAN single point with independent-particle optics (6 atoms, 320 k-points, 1 k-point for the optics, 8 empty bands): 10 s on 4 vCPUs (AMD EPYC).", "Together these used 4.4 vCPU-minutes."]}}